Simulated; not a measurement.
{"formula": "AgCuVO4", "space_group": "I-4", "property": "magnetic ground state among collinear orders", "method": {"name": "r²SCAN", "program": "dft", "known_error": "On insulators without a U in our tests, it told rightly whether a magnet has a net moment or is an antiferromagnet in 124 of 135, missed measured ordered moments by 0.4 μB on average, and gave an order to 9 of 22 that really have none. Its competing phases and elements may have used any of our builds. Put on one zero, their energies agreed within 0.13 meV per atom in nine of ten, but about one magnetic run in fifty ended in another state."}, "notes": ["The moments are spins alone, and a site's is that within a sphere whose radius is about 0.4 of its atom's shortest bond.", "r²SCAN binds monovalent Cu in oxides too weakly against divalent Cu and the metal, by about 0.1 eV for each Cu atom in our test against measurement. So it makes Cu₂O unstable against CuO and Cu, though the real one is stable."], "caution": "Some of these results are doubtful; see the notes after them.", "structure": {"cell": {"a": 5.585, "c": 6.172}, "sites": [["Ag", "2a", 0, 0, 0], ["Cu", "2b", 0, 0, 0.5], ["V", "2c", 0, 0.5, 0.25], ["O", "8g", 0.1474, 0.2943, 0.41]], "relaxed_in": "r²SCAN", "starting_structure": "a calculated one from the Alexandria database"}, "values": {"magnetic_order": "antiferromagnetic", "kind_of_order_is_decided_in_this_method": true, "net_moment_μB_per_formula_unit": 0.0, "site_moments_μB": {"Cu": [0.6, -0.6], "O": [0.04, -0.04]}, "list_of_orders": [{"order": "the ground state's order (spins opposed in all of the Cu–Cu pairs at 5.01 Å, none at 5.59 Å and none at 6.17 Å)", "energy_meV_per_magnetic_atom": -28}, {"order": "spins opposed in half of the Cu–Cu pairs at 5.01 Å, none at 5.59 Å and all at 6.17 Å", "energy_meV_per_magnetic_atom": -16.3}, {"order": "spins opposed in half of the Cu–Cu pairs at 5.01 Å, half at 5.59 Å and all at 6.17 Å", "energy_meV_per_magnetic_atom": -12.8}, {"order": "spins opposed in half of the Cu–Cu pairs at 5.01 Å, all at 5.59 Å and all at 6.17 Å", "energy_meV_per_magnetic_atom": -10.8}, {"order": "parallel spins", "energy_meV_per_magnetic_atom": 0}]}, "ground_state": {"method": "r²SCAN", "program": "dft", "energy_above_hull_meV_per_atom": 59}, "notes_on_the_results": {"notes": ["By their coarse meshes of k-points, the list's energies can be several meV off.", "Another structure of this formula, one from the Materials Project in space group Pnma, lies 47 meV per atom below the crystal.", "Spins are opposed in all of the Cu–Cu pairs at 5.01 Å and in none at 5.59 Å. The spins form alternating (001) layers, 3.1 Å apart.", "This is the lowest state found from 12 collinear starts. The list's distances and energies, per Cu, are from rougher runs with fewer k-points, on the structure relaxed from parallel spins. With the full k-points, and relaxed only where that promised a gain, this state lies 28 meV per Cu below parallel spins. Relaxing this order promised next to no gain, so its structure is the one to which the parallel start relaxed. The list leaves out further states, from −10.5 up. In the list, the state at 0 is a metal.", "Without a U, the gap in r²SCAN of a compound with moments on an open d shell can be several times too narrow."]}}